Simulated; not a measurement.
{"formula": "Mg2PtIrO8", "space_group": "Cmmm", "property": "electric field gradients and quadrupole couplings", "method": {"name": "r²SCAN", "program": "dft", "known_error": "These runs use the DFT code's usual PAW data, as the ground state did."}, "notes": ["The gradients are for atoms at rest. Vzz is the tensor's principal value of largest size. A coupling is the size of eQVzz/h, for the isotope's tabulated quadrupole moment Q (Stone, IAEA, INDC(NDS)-0833, 2021). A site's number counts its element's sites in the structure's order.", "Spin–orbit coupling is left out, which can move the gradients at and beside Pt and Ir. In our tests it moved some heavy elements' by next to nothing, and Bi's in Bi₂Se₃ by over half.", "The gradients are those of the magnetic state, whose order, uneven filling of the orbitals or slight distortion can give a site a gradient or an asymmetry that the structure's symmetry forbids. Where it makes a site's atoms differ, the largest is given. An NQR line leaves out the hyperfine field of that order, which would split it.", "The remaining notes are on the crystal's structure and ground state.", "Without a U, r²SCAN can turn an insulating oxide or halide with moments into a metal.", "r²SCAN can give a metal moments that are too large, or that the real one lacks, and can choose the wrong order."], "caution": "Some of these results are doubtful; see the notes after them.", "structure": {"cell": {"a": 6.42, "b": 6.58, "c": 6.187}, "sites": [["Mg", "4k", 0, 0, 0.2472], ["Pt", "2b", 0.5, 0, 0], ["Ir", "2c", 0.5, 0, 0.5], ["O", "4g", 0.2047, 0, 0], ["O", "4h", 0.2154, 0, 0.5], ["O", "8n", 0, 0.3136, 0.2547]], "relaxed_in": "r²SCAN", "starting_structure": "a calculated one from the Alexandria database"}, "values": {"sites": {"Mg": {"Vzz_1e21_V_per_m2": 0.26, "asymmetry": 0.97, "isotope": "25Mg", "quadrupole_coupling_size_MHz": 1.24, "highest_NQR_line_MHz": 0.33}, "Pt": {"Vzz_1e21_V_per_m2": null}, "Ir": {"Vzz_1e21_V_per_m2": -19.8, "asymmetry": 0.1, "Vzz_axis": "along c", "isotope": "191Ir", "quadrupole_coupling_size_MHz": 391, "highest_NQR_line_MHz": 196}, "O1": {"Vzz_1e21_V_per_m2": -8.53, "asymmetry": 0.53, "isotope": "17O", "quadrupole_coupling_size_MHz": 5.28, "highest_NQR_line_MHz": 1.51}, "O2": {"Vzz_1e21_V_per_m2": -4.74, "asymmetry": 0.01, "isotope": "17O", "quadrupole_coupling_size_MHz": 2.94, "highest_NQR_line_MHz": 0.881}, "O3": {"Vzz_1e21_V_per_m2": 8.16, "asymmetry": 0.84, "isotope": "17O", "quadrupole_coupling_size_MHz": 5.05, "highest_NQR_line_MHz": 1.37}}}, "ground_state": {"method": "r²SCAN", "program": "dft", "energy_above_hull_meV_per_atom": 93, "magnetic_order": "antiferromagnetic", "kind_of_order_is_decided_in_this_method": false}, "notes_on_the_results": {"notes": ["In 10²¹ V/m², Vzz comes out as +28.2 (asymmetry 0.69) at Pt. That isn't given as a value, since it's what is left of large parts that cancel, on which our codes have disagreed.", "By Löwdin's projections in the DFT code, Ir's d orbitals hold 6.55 electrons, and dxy + dx²−y² − (dxz + dyz)/2 − dz² is −0.21, with z along the axis of Vzz. These counts move charge from anions to cations, so they compare only between sites with like neighbours, and to about 0.03 electron. A positive imbalance makes Vzz more positive, but uneven p orbitals, which aren't counted, often outweigh it.", "The gradient at Ir is less sure than the known error says.", "At Mg, O1, O2 and O3, a coarser mesh of k-points may change the gradient by up to a quarter, or by 0.04 × 10²¹ V/m² where it is small.", "Where the asymmetry is near 1, Vzz's sign and axis say little.", "The remaining notes are on the crystal's structure and ground state.", "The magnetic order is undecided, since the lowest states are too close to rank with confidence."]}, "run_times": {"this_property": ["r²SCAN single point with electric field gradients (24 atoms, 700 k-points, spin-polarised): 1.7 min on 16 vCPUs (Intel Xeon).", "r²SCAN single point with electric field gradients on a coarser k-mesh as a check (24 atoms, 320 k-points, spin-polarised): 83 s on 16 vCPUs (Intel Xeon).", "r²SCAN single point (24 atoms, 320 k-points, spin-polarised): 65 s on 16 vCPUs (AMD EPYC).", "Together these used 66 vCPU-minutes."]}}